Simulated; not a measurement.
{"formula": "ZnSc2F8", "space_group": "C2/m", "property": "spin–orbit splittings at the band edges", "method": {"name": "r²SCAN with spin–orbit coupling", "program": "dft", "known_error": "In our tests on 11 semiconductors with no atom heavier than tellurium, r²SCAN's split-off energies were typically 5% under the measured ones (in Carrier and Wei, arXiv:cond-mat/0403409), while its gaps are usually too narrow, and its spin splittings have had only one test against measurement (Sakano et al., arXiv:1205.3005)."}, "notes": ["The bands, and so the gap, were made self-consistent with spin–orbit coupling, with no atom moved.", "The crystal has an inversion, which with time reversal keeps every level twofold, so no band's spins are split.", "Coordinates of k are in the reciprocal axes of the conventional cell.", "The remaining notes are on the crystal's structure and ground state.", "The gap of a halide in r²SCAN is typically 25 to 35% too narrow, by our tests."], "structure": {"cell": {"a": 8.576, "b": 6.507, "c": 4.941, "beta": 104.93}, "sites": [["Zn", "2a", 0, 0, 0], ["Sc", "4i", 0.3203, 0, 0.5704], ["F", "4i", 0.155, 0, 0.7827], ["F", "4i", 0.435, 0, 0.249], ["F", "8j", 0.1481, 0.1958, 0.2894]], "relaxed_in": "r²SCAN", "starting_structure": "a calculated one from the Alexandria database"}, "values": {"r²SCAN_gap_without_the_coupling_eV": 6.22, "r²SCAN_gap_with_the_coupling_eV": 6.21, "valence_top_at": "zone-boundary point k = (0, 0, 0.5)", "conduction_bottom_at": "zone-boundary point k = (1, 0, −0.5)", "valence_spin_splitting_meV": 0, "valence_spin_splitting_coefficient_α_eV_Å": 0, "conduction_spin_splitting_meV": 0, "conduction_spin_splitting_coefficient_α_eV_Å": 0}, "ground_state": {"method": "r²SCAN", "program": "dft", "energy_above_hull_meV_per_atom": 35, "magnetic_order": "none"}, "notes_on_the_results": {"notes": ["Without the coupling, neither edge is a threefold level that lies clear of the other bands, so no split-off energy is given."]}, "run_times": {"this_property": ["r²SCAN+SOC single point with band energies (11 atoms, 75 k-points, with a search for the band edges over many further k-points): 10 s on 16 vCPUs (AMD EPYC)."]}}